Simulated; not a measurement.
{"formula": "Hf6CuSb2", "space_group": "P-62m", "property": "optical response and colour of a metal", "method": {"name": "r²SCAN", "program": "dft", "known_error": "In our tests on 21 metals, its reflectance near 633 nm missed the measured one by 4 percentage points in the median, but by 19 to 28 in copper, TiN and AuAl₂, and in an earlier test by 38 in VN."}, "notes": ["The spectrum is that of independent particles, without local fields or spin–orbit coupling. The free electrons' damping isn't calculated, but taken as 0.1 eV. The transitions between bands are smeared by 0.1 eV, and their lifetimes, which would smooth peaks and dips, are left out.", "A reflectance is a flat surface's at normal incidence, and the colour is that of its mirror reflection in daylight. They and ε are means over polarisations. The film is free-standing and has that mean ε, and the sunlight is AM1.5G. The sphere is far smaller than the wavelength, and a value for a range is a mean over photon energy.", "The lowest plasmon is taken as the first energy at which ε₁ rises through zero with an ε₂ under 2, or under 5 if that zero is sharp. The strongest peak of energy loss can lie far higher. Over 8 eV ε₁ often grazes zero, so the plasmon can be many eV wide, and another zero could have counted. Its energy hasn't been tested against measurement."], "structure": {"cell": {"a": 7.616, "c": 3.715}, "sites": [["Hf", "3f", 0.3996, 0, 0], ["Hf", "3g", 0.7592, 0, 0.5], ["Cu", "1a", 0, 0, 0], ["Sb", "2d", "1/3", "2/3", 0.5]], "relaxed_in": "r²SCAN", "starting_structure": "a calculated one from the Alexandria database"}, "values": {"unscreened_plasma_energy_of_free_electrons_eV": 3.08, "least_unscreened_plasma_energy_over_polarisations_eV": 1.61, "polarisation_of_plasmon_and_onset": "along c", "lowest_plasmon_eV": 17.97, "interband_onset_eV": null, "reflectance_percent": {"450 nm": 49, "550 nm": 49, "633 nm": 50, "650 nm": 51}, "permittivity_at_633_nm": {"ε1": 2.9, "ε2": 18}, "interband_ε2": {"0.5 eV": 26, "0.75 eV": 29, "1 eV": 26, "1.25 eV": 27, "1.5 eV": 24, "2 eV": 18, "3 eV": 13, "5 eV": 11}, "colour_CIELAB": {"L*": 76, "a*": -1, "b*": 2, "C*": 2}, "sunlight_absorbed_by_an_opaque_piece_percent": 47, "daylight_through_a_10_nm_film_percent": 24, "width_of_hyperbolic_range_eV": 0.0, "absorption_of_a_small_sphere_in_water_um2_per_um3": {"400 to 700 nm": 14, "700 to 1350 nm": 4.8}, "mean_interband_ε2_from_800_to_2500_nm": 26}, "ground_state": {"method": "r²SCAN", "program": "dft", "energy_above_hull_meV_per_atom": 0, "magnetic_order": "none"}, "notes_on_the_results": {"notes": ["The free electrons' plasma energy is 3.08 eV (1.6 across c and 4.8 along c). The plasmon is given for light polarised along c, where the crystal conducts best. That polarisation's ε₁ first rises through zero at 1.01 eV, but with an ε₂ of 20 that is too damped to count as a plasmon. The lowest zero that is sharp, or has little loss, is the plasmon at 17.97 eV.", "Up to 8 eV, the mean ε₂ of the transitions between bands has a local peak of 13 at 4.5 eV. For light polarised along c, the ε₂ of the transitions between bands is already over 1 at 0.3 eV, the lowest energy that is looked at, so no onset is given. A clear window, in which it stays under 1 just above the plasmon, is looked for only where the plasmon lies under 5 eV.", "Between 0.5 and 5 eV, a small sphere of it in water absorbs with its most prominent peak at 2.84 eV, where its cross-section for each volume is 23 μm² per μm³ and ε is 0.34 + 11i for the polarisation that absorbs most. By 5 eV that cross-section has risen further, to 48. The sphere's plasmon needs ε₁ near −3.5 and a small ε₂.", "From 0.35 eV to 1.00 eV, ε₁ is negative for one polarisation and positive for another, and that is the widest of several such stretches. But to count as hyperbolic it has to be larger in size than ε₂ in both, and no such range is 0.05 eV wide. Within that stretch it comes nearest at 0.68 eV, where ε is 26 + 31i across c and −20 + 22i along c."]}, "run_times": {"this_property": ["r²SCAN single point with independent-particle optics (9 atoms, 432 k-points, 188 bands, k·p interpolation between the k-points): 2.4 min on 4 vCPUs (AMD EPYC)."]}}